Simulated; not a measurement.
{"material": "I4₁md NbP(001) on P4/mmm SrNb₄O₆(001)", "family": "joints between two conductors", "design": {"substrate": "SrNb4O6", "film": "NbP", "fit": 1}, "method": "One abrupt interface between two stoichiometric slabs in vacuum, at 0 K, with the film strained to the substrate. Indices are on the axes of each space group's standard setting. Each crystal was relaxed beforehand in r²SCAN+rVV10 in VASP. The learned potential PET-MAD ranked its faces and endings, and with D3 chose the arrangement, and but for magnetic metals and some other magnets set the film's thinning and inner displacements and each slab's far face, which DFT holds as they are. On earlier builds of our DFT code (PAW, 480 eV, dipole correction), r²SCAN+rVV10 first relaxed up to 6 Å on each side of the interface, and the same atoms of each slab alone, for up to three pairs of endings. The reported pair is the one that then had the highest work of separation less the cost of its two cuts, which is the potential's less what the bare slabs gain in DFT. The (001) of NbP is cut with its metal outermost. Wherever its bare slab's outer plane isn't yet wholly of P, the method starts that slab again with its outer bilayer slid and turned over, so that each Nb lies over an atom of P in the next bilayer, and each P over one of Nb. The film is then joined to the substrate again. PET-MAD, with D3, tries 48 placings of the two relaxed slabs as rigid bodies, and r²SCAN+rVV10 relaxes the best. That cell ends 0.21 J/m² below the first, so it's reported, and its positions from the learned potential are that placing's. In the reported joined cell, NbP's outer plane is wholly of P. The other bare slab is the search's own, and may not be its lowest.", "check_against_measurements": {"summary": "The works were compared with published values for 30 pairs. The 6 pairs of solid elements, whose values rest on estimated surface energies, were 0.27 J/m² off (root mean square), but the 24 of a metal on a carbide, nitride or boride, mostly measured as liquid drops and then raised by 28% (the median by which the solid metals' calculated surface energies exceed their liquids' measured surface tensions), were 1.3 J/m² too high on average, and their differences hardly beat predicting none (1.15 against 1.26 J/m²). The work functions of 41 faces, nearly all of elements, were 0.31 eV off, and 0.11 eV too low on average. Works between other compounds, and the distance, are unchecked. About a fifth of the library was added after this comparison: most of its magnets, ordered alloys and semimetals, every crystal of over 24 atoms, and those with Pr, Nd or a noble gas.", "properties": {"work of separation": {"bar": "missed, with an error in a change of 1.18 J/m², against a bar of 0.45 and 1.44 for predicting no change", "least_change_taken_as_resolved": "1.45 J/m²"}, "contact potential": {"bar": "missed, with an error in a change of 0.41 eV, against a bar of 0.30 and 0.82 for predicting no change", "least_change_taken_as_resolved": "0.45 eV"}}}, "warnings": ["Nothing tests how far the two crystals would react in time, or whether this interface could be grown. Other faces, endings or oxygen contents can give very different values."], "caution": "Some of these results are doubtful; see the notes after them.", "substrate": {"formula": "SrNb4O6", "space_group": "P4/mmm", "lattice_lengths_A": [4.162, 4.162, 16.19], "face": "(001)", "cells_in_the_ending": 1, "outer_planes_before_relaxing": "NbO₂, Nb₂O at 2.2 Å", "on_the_relaxed_bare_face": "each element's outermost atom lies at a depth of 0.0 Å for O, 0.1 Å for Nb and 10.2 Å for Sr", "bare_work_function_eV": 2.97}, "film": {"formula": "NbP", "space_group": "I4_1md", "lattice_lengths_A": [3.334, 3.334, 11.399], "face": "(001)", "cells_in_the_ending": 1, "outer_planes_before_relaxing": "Nb, P at 0.9 Å, Nb at 2.8 Å", "on_the_relaxed_bare_face": "each element's outermost atom lies at a depth of 0.0 Å for P and 0.9 Å for Nb", "note": "The lattice lengths are the unstrained crystal's, and the bare levels the strained film's.", "bare_work_function_eV": 4.58}, "fit": "8 cells of NbP(001) on 5 of SrNb₄O₆(001), with [110] along [120], in 86.6 Å² and 190 atoms; the film is strained by −1.3% and −1.3% in the plane and +1.3% along its normal", "values": {"work_of_separation_J_per_m2": 0.97, "shortest_distance_across_A": 2.72, "contact_potential_eV": 1.61}, "standard_errors": {}, "definitions": {"work_of_separation_J_per_m2": "The energy to part the interface into two relaxed slabs, with the film still strained.", "shortest_distance_across_A": "The shortest distance between an atom of the substrate and one of the film.", "contact_potential_eV": "The film's work function less the substrate's, on the bare faces that join."}, "search": ["the learned potential PET-MAD, with D3's dispersion, relaxed 32 placings of 2 pairs of endings, and has a work of separation of 2.21 J/m² for the first joined cell, against its own bare slabs", "SrNb₄O₆ ends, before relaxing and in one cell of its face, in NbO₂, Nb₂O at 2.2 Å", "NbP ends, before relaxing and in one cell of its face, in Nb, P at 0.9 Å, Nb at 2.8 Å"], "other_endings": ["ranked 0.74 J/m² behind, before the first pair was started again, was the pair with SrNb₄O₆ ending in SrO, NbO₂ at 2.0 Å", "only the first pair of endings was started again, so the others' values aren't given"], "bonding": "shortest distance across 2.72 Å (P–Nb, the film's atom first); contacts within 1.17 times their covalent radii and 0.7 Å of both atoms' shortest: P–Nb 4.6 per nm² at 2.72–2.75 Å, Nb–Nb 1.2 per nm² at 3.50 Å", "structure": {"cell_A": [[4.162, 8.324, 0.0], [-8.324, 4.162, 0.0], [0.0, 0.0, 43.2]], "symbols": "Sr O Nb O O O Sr O O Nb Nb Nb O Nb O O O Nb Nb Nb O O Sr O Nb O O O Sr O O Nb Nb Nb O Nb O O O Nb Nb Nb O O Sr O Nb O O O Sr O O Nb Nb Nb O Nb O O O Nb Nb Nb O O Sr O Nb O O O Sr O O Nb Nb Nb O Nb O O O Nb Nb Nb O O Sr O Nb O O O Sr O O Nb Nb Nb O Nb O O O Nb Nb Nb O O P Nb P Nb P Nb P Nb P Nb P Nb P Nb P Nb P Nb P Nb P Nb P Nb P Nb P Nb P Nb P Nb P Nb P Nb P Nb P Nb P Nb P Nb P Nb P Nb P Nb P Nb P Nb P Nb P Nb P Nb P Nb P Nb P Nb P Nb P Nb P Nb P Nb P Nb P Nb P Nb", "substrate_atoms": 110, "positions_from_the_learned_potential_A": [[-4.14, 4.17, 7.33], [-2.11, 6.23, 6.97], [-2.08, 6.24, 8.92], [-4.17, 6.24, 8.92], [-2.07, 4.16, 8.91], [-2.09, 6.24, 10.87], [-4.16, 4.17, 11.09], [-4.16, 6.24, 12.81], [-2.08, 4.16, 12.81], [-2.08, 6.24, 12.98], [-4.16, 6.24, 14.93], [-2.08, 4.16, 14.93], [-4.16, 4.16, 15.02], [-2.08, 6.24, 17.04], [-4.16, 6.24, 17.05], [-2.08, 4.16, 17.05], [-4.16, 4.16, 19.08], [-4.16, 6.24, 19.23], [-2.08, 4.16, 19.23], [-2.08, 6.24, 21.15], [-4.16, 6.24, 21.26], [-2.08, 4.16, 21.26], [-4.14, 8.33, 7.33], [-2.11, 10.39, 6.97], [-2.08, 10.4, 8.92], [-4.17, 10.41, 8.92], [-2.07, 8.32, 8.91], [-2.09, 10.4, 10.87], [-4.16, 8.33, 11.09], [-4.16, 10.41, 12.81], [-2.08, 8.32, 12.81], [-2.08, 10.41, 12.98], [-4.16, 10.41, 14.93], [-2.08, 8.32, 14.93], [-4.16, 8.32, 15.02], [-2.08, 10.41, 17.04], [-4.16, 10.41, 17.05], [-2.08, 8.33, 17.05], [-4.16, 8.32, 19.08], [-4.16, 10.41, 19.23], [-2.08, 8.32, 19.23], [-2.08, 10.41, 21.15], [-4.16, 10.4, 21.26], [-2.08, 8.32, 21.26], [-8.3, 4.17, 7.33], [-6.27, 6.23, 6.97], [-6.24, 6.24, 8.92], [-0.0, 2.08, 8.92], [-6.24, 4.16, 8.91], [-6.25, 6.24, 10.87], [-8.32, 4.17, 11.09], [-0.0, 2.08, 12.81], [-6.24, 4.16, 12.81], [-6.24, 6.24, 12.98], [-0.0, 2.08, 14.93], [-6.24, 4.16, 14.93], [0.0, 0.0, 15.02], [-6.24, 6.24, 17.04], [-0.0, 2.08, 17.05], [-6.24, 4.16, 17.05], [-4.16, 12.49, 19.08], [0.0, 2.08, 19.23], [-6.24, 4.16, 19.23], [-6.24, 6.24, 21.15], [0.0, 2.08, 21.26], [-6.24, 4.16, 21.26], [0.02, 4.17, 7.33], [2.05, 6.23, 6.97], [2.08, 6.24, 8.92], [-0.0, 6.24, 8.92], [-6.24, 8.32, 8.91], [2.07, 6.24, 10.87], [0.01, 4.17, 11.09], [-0.0, 6.24, 12.81], [2.08, 4.16, 12.81], [2.08, 6.24, 12.98], [-0.0, 6.24, 14.93], [2.08, 4.16, 14.93], [-0.0, 4.16, 15.02], [2.08, 6.24, 17.04], [-0.0, 6.24, 17.05], [2.08, 4.16, 17.05], [0.0, 4.16, 19.08], [0.0, 6.24, 19.23], [-6.24, 8.32, 19.23], [2.08, 6.24, 21.15], [0.0, 6.24, 21.26], [-6.24, 8.32, 21.26], [0.02, 8.33, 7.33], [-2.11, 2.06, 6.97], [-2.08, 2.08, 8.92], [-4.17, 2.08, 8.92], [2.09, 8.32, 8.91], [-2.09, 2.07, 10.87], [0.01, 8.33, 11.09], [-4.16, 2.08, 12.81], [2.08, 8.32, 12.81], [-2.08, 2.08, 12.98], [-4.16, 2.08, 14.93], [2.08, 8.32, 14.93], [0.0, 8.32, 15.02], [-2.08, 2.08, 17.04], [-4.16, 2.08, 17.05], [2.08, 8.33, 17.05], [0.0, 8.32, 19.08], [-4.16, 2.08, 19.23], [2.08, 8.32, 19.23], [-2.08, 2.08, 21.15], [0.0, 10.4, 21.26], [2.08, 8.32, 21.26], [-5.75, 7.74, 36.23], [0.49, 4.61, 35.31], [-5.23, 6.18, 33.36], [1.02, 3.05, 32.38], [-3.66, 6.69, 30.48], [-5.74, 7.73, 29.51], [-4.18, 8.26, 27.61], [2.06, 5.13, 26.7], [1.02, 8.26, 23.98], [-0.02, 6.17, 24.88], [-3.67, 11.9, 36.23], [2.57, 8.78, 35.31], [-3.15, 10.34, 33.36], [3.1, 7.21, 32.38], [-1.58, 10.86, 30.48], [-3.66, 11.9, 29.51], [-6.26, 4.09, 27.61], [-0.02, 0.97, 26.7], [-4.18, 3.05, 23.98], [-6.26, 4.09, 24.88], [1.53, 6.69, 36.23], [-0.55, 7.74, 35.31], [2.06, 5.13, 33.36], [-0.02, 6.17, 32.38], [-4.7, 9.81, 30.48], [1.54, 6.69, 29.51], [3.1, 7.21, 27.61], [1.02, 8.26, 26.7], [-1.06, 4.09, 23.98], [-1.06, 9.3, 24.88], [-1.59, 5.65, 36.23], [-3.67, 6.69, 35.31], [-1.06, 4.09, 33.36], [-3.15, 5.13, 32.38], [0.5, 4.61, 30.48], [-1.58, 5.65, 29.51], [-0.02, 6.17, 27.61], [-2.1, 7.21, 26.7], [-2.1, 7.22, 23.98], [-2.1, 2.01, 24.88], [-0.55, 2.53, 36.23], [-2.63, 3.57, 35.31], [-0.02, 0.97, 33.36], [-2.11, 2.01, 32.38], [-6.78, 5.65, 30.48], [-0.54, 2.53, 29.51], [1.02, 3.05, 27.61], [-1.06, 4.09, 26.7], [-0.02, 0.97, 23.98], [-4.18, 8.26, 24.88], [0.49, 9.82, 36.23], [-1.59, 10.86, 35.31], [1.02, 8.26, 33.36], [-1.06, 9.3, 32.38], [2.58, 8.77, 30.48], [0.5, 9.82, 29.51], [-2.1, 2.01, 27.61], [-4.18, 3.05, 26.7], [-3.14, 10.34, 23.98], [-3.14, 5.13, 24.88], [-2.63, 8.78, 36.23], [-4.71, 9.82, 35.31], [-2.11, 7.22, 33.36], [-4.19, 8.25, 32.38], [-0.54, 7.73, 30.48], [-2.62, 8.78, 29.51], [-1.06, 9.3, 27.61], [-3.14, 10.34, 26.7], [2.06, 5.13, 23.98], [1.02, 3.05, 24.88], [-4.71, 4.61, 36.23], [-6.79, 5.65, 35.31], [-4.19, 3.05, 33.36], [-6.27, 4.09, 32.38], [-2.62, 3.57, 30.48], [-4.7, 4.61, 29.51], [-3.14, 5.13, 27.61], [-5.22, 6.17, 26.7], [-5.22, 6.17, 23.98], [3.1, 7.22, 24.88]], "relaxed_positions_A": [[-4.14, 4.17, 7.33], [-2.11, 6.23, 6.97], [-2.08, 6.24, 8.92], [-4.17, 6.24, 8.92], [-2.07, 4.16, 8.91], [-2.09, 6.24, 10.87], [-4.16, 4.17, 11.09], [-4.16, 6.24, 12.81], [-2.08, 4.16, 12.81], [-2.08, 6.24, 12.98], [-4.16, 6.24, 14.93], [-2.08, 4.16, 14.93], [-4.16, 4.16, 15.02], [-2.08, 6.24, 17.06], [-4.16, 6.24, 17.04], [-2.08, 4.16, 17.04], [-4.17, 4.16, 19.09], [-4.16, 6.24, 19.22], [-2.08, 4.15, 19.22], [-2.08, 6.26, 21.28], [-4.14, 6.25, 21.21], [-2.12, 4.16, 21.22], [-4.14, 8.33, 7.33], [-2.11, 10.39, 6.97], [-2.08, 10.4, 8.92], [-4.17, 10.41, 8.92], [-2.07, 8.32, 8.91], [-2.09, 10.4, 10.87], [-4.16, 8.33, 11.09], [-4.16, 10.41, 12.81], [-2.08, 8.32, 12.81], [-2.08, 10.41, 12.98], [-4.16, 10.41, 14.93], [-2.08, 8.32, 14.93], [-4.16, 8.32, 15.02], [-2.08, 10.41, 17.06], [-4.16, 10.41, 17.04], [-2.08, 8.32, 17.04], [-4.16, 8.32, 19.08], [-4.17, 10.4, 19.23], [-2.08, 8.33, 19.22], [-2.11, 10.41, 21.29], [-4.19, 10.39, 21.22], [-2.09, 8.35, 21.22], [-8.3, 4.17, 7.33], [-6.27, 6.23, 6.97], [-6.24, 6.24, 8.92], [-0.0, 2.08, 8.92], [-6.24, 4.16, 8.91], [-6.25, 6.24, 10.87], [-8.32, 4.17, 11.09], [0.0, 2.08, 12.81], [-6.24, 4.16, 12.81], [-6.24, 6.24, 12.98], [0.0, 2.08, 14.93], [-6.24, 4.16, 14.93], [0.0, 0.0, 15.02], [-6.24, 6.24, 17.06], [0.0, 2.08, 17.04], [-6.24, 4.16, 17.05], [-4.16, 12.48, 19.09], [-0.01, 2.08, 19.22], [-6.24, 4.16, 19.24], [-6.22, 6.23, 21.28], [0.0, 2.11, 21.22], [-6.24, 4.16, 21.27], [0.02, 4.17, 7.33], [2.05, 6.23, 6.97], [2.08, 6.24, 8.92], [-0.0, 6.24, 8.92], [-6.24, 8.32, 8.91], [2.07, 6.24, 10.87], [0.01, 4.17, 11.09], [0.0, 6.24, 12.81], [2.08, 4.16, 12.81], [2.08, 6.24, 12.98], [0.0, 6.24, 14.93], [2.08, 4.16, 14.93], [0.0, 4.16, 15.02], [2.08, 6.24, 17.06], [-0.0, 6.24, 17.06], [2.08, 4.16, 17.04], [-0.0, 4.16, 19.09], [0.0, 6.24, 19.25], [-6.24, 8.32, 19.22], [2.07, 6.22, 21.29], [-0.0, 6.24, 21.27], [-6.23, 8.29, 21.21], [0.02, 8.33, 7.33], [-2.11, 2.06, 6.97], [-2.08, 2.08, 8.92], [-4.17, 2.08, 8.92], [2.09, 8.32, 8.91], [-2.09, 2.07, 10.87], [0.01, 8.33, 11.09], [-4.16, 2.08, 12.81], [2.08, 8.32, 12.81], [-2.08, 2.08, 12.98], [-4.16, 2.08, 14.93], [2.08, 8.32, 14.93], [0.0, 8.32, 15.02], [-2.08, 2.08, 17.07], [-4.16, 2.08, 17.04], [2.08, 8.32, 17.04], [-0.0, 8.32, 19.09], [-4.15, 2.08, 19.23], [2.08, 8.33, 19.22], [-2.08, 2.08, 21.25], [-0.0, 10.37, 21.22], [2.11, 8.32, 21.22], [-5.74, 7.76, 36.13], [0.5, 4.64, 35.21], [-5.22, 6.2, 33.27], [1.02, 3.07, 32.28], [-3.66, 6.72, 30.38], [-5.74, 7.76, 29.41], [-4.18, 8.28, 27.51], [2.06, 5.16, 26.6], [1.03, 8.28, 23.92], [-0.02, 6.19, 24.76], [-3.66, 11.92, 36.13], [2.58, 8.8, 35.21], [-3.14, 10.36, 33.27], [3.1, 7.24, 32.28], [-1.58, 10.88, 30.38], [-3.66, 11.92, 29.41], [-6.26, 4.12, 27.51], [-0.02, 0.99, 26.62], [-4.17, 3.07, 23.92], [-6.26, 4.12, 24.77], [1.54, 6.72, 36.13], [-0.54, 7.76, 35.21], [2.06, 5.16, 33.27], [-0.02, 6.2, 32.28], [-4.7, 9.84, 30.38], [1.55, 6.72, 29.41], [3.11, 7.24, 27.52], [1.03, 8.27, 26.62], [-1.06, 4.11, 23.92], [-1.05, 9.3, 24.79], [-1.58, 5.68, 36.13], [-3.67, 6.72, 35.21], [-1.06, 4.12, 33.27], [-3.14, 5.15, 32.28], [0.5, 4.63, 30.38], [-1.58, 5.68, 29.41], [-0.02, 6.2, 27.52], [-2.09, 7.23, 26.6], [-2.12, 7.21, 23.83], [-2.1, 2.03, 24.75], [-0.54, 2.55, 36.13], [-2.63, 3.6, 35.21], [-0.02, 0.99, 33.27], [-2.1, 2.03, 32.28], [-6.78, 5.67, 30.38], [-0.54, 2.55, 29.41], [1.02, 3.08, 27.52], [-1.06, 4.12, 26.62], [-0.02, 1.0, 23.92], [-4.18, 8.28, 24.77], [0.5, 9.84, 36.13], [-1.58, 10.88, 35.21], [1.02, 8.28, 33.27], [-1.06, 9.32, 32.28], [2.59, 8.8, 30.38], [0.51, 9.84, 29.41], [-2.1, 2.03, 27.51], [-4.18, 3.08, 26.62], [-3.11, 10.34, 23.84], [-3.16, 5.15, 24.79], [-2.62, 8.8, 36.13], [-4.71, 9.84, 35.21], [-2.1, 7.24, 33.27], [-4.18, 8.28, 32.28], [-0.54, 7.76, 30.38], [-2.62, 8.8, 29.41], [-1.05, 9.31, 27.52], [-3.13, 10.36, 26.6], [2.08, 5.18, 23.84], [1.02, 3.1, 24.79], [-4.7, 4.64, 36.13], [-6.79, 5.68, 35.21], [-4.18, 3.08, 33.27], [-6.26, 4.11, 32.28], [-2.62, 3.59, 30.38], [-4.7, 4.64, 29.41], [-3.14, 5.16, 27.52], [-5.23, 6.2, 26.61], [-5.24, 6.21, 23.84], [3.13, 7.24, 24.79]], "largest_force_eV_per_A": 0.032}, "notes_on_the_results": {"warnings": ["The joined cell has rearranged, moving an atom of Nb in NbP by 2.0 Å, and another search could end elsewhere.", "Alone, the slab of NbP has rearranged, moving an atom of Nb by 2.0 Å, much as in the joined cell. Its bare levels are that slab's, and the work is measured against it.", "The new slab is one more start, and not a search of the face's reconstructions, and the second joined cell is one more placing. A lower joined cell would have a higher work, and could have another line-up and dipole. The comparison with measurements had each search's own bare slabs and joined cell, so it doesn't test a work that is found this way.", "The pairs of endings were ranked before this one was started again, and another could come first if it were too. The standard errors don't allow for that, or for a tie between endings."]}, "run_times": ["structure search with the learned potential PET-MAD and D3 (190 atoms): 547 s on 16 vCPUs (AMD EPYC).", "r²SCAN+rVV10 relaxation of a slab in our DFT code, 3 runs (110 to 190 atoms): 465 to 3,063 s each on 16 vCPUs (AMD EPYC, Intel Xeon).", "r²SCAN+rVV10 single point of a slab in our DFT code, 2 runs (190 atoms): 198 to 366 s each on 60 vCPUs (AMD EPYC).", "r²SCAN+rVV10 single point of a slab in our DFT code, 2 runs (80 to 110 atoms): 58 to 179 s each on 16 vCPUs (Intel Xeon).", "r²SCAN+rVV10 relaxation of a slab in our DFT code, 2 runs (80 to 190 atoms): 53 to 793 s each on 16 vCPUs (AMD EPYC).", "r²SCAN+rVV10 single point of a slab in our DFT code (110 atoms): 688 s on 16 vCPUs (Intel Xeon).", "r²SCAN+rVV10 single point of a slab in our DFT code, 2 runs (190 atoms): 242 to 291 s each on 32 vCPUs (AMD EPYC).", "r²SCAN+rVV10 single point of a slab in our DFT code, 3 runs (80 to 110 atoms): 70 to 249 s each on 16 vCPUs (AMD EPYC, Intel Xeon).", "r²SCAN+rVV10 relaxation of a slab in our DFT code (80 atoms): 103 s on 16 vCPUs (AMD EPYC).", "search of a film's placings with the learned potential PET-MAD and D3 (190 atoms): 81 s on 16 vCPUs (AMD EPYC).", "r²SCAN+rVV10 relaxation of a slab in our DFT code (190 atoms): 357 s on 32 vCPUs (AMD EPYC)."]}